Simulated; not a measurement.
{"formula": "CdZnSe2", "space_group": "Cm", "property": "infrared spectrum", "method": {"name": "r²SCAN+rVV10, from the harmonic vibrations at Γ and the Born charges, with the response to a field in r²SCAN", "program": "dft", "known_error": "In our tests of r²SCAN on 200 measured infrared and Raman lines of 41 crystals, half of the frequencies were within 1.6% and nine in ten within 7%, soft ones worst, but no intensity was compared with a measurement."}, "notes": ["By symmetry, the optical modes are 14A′ + 7A″, seen in both Raman and infrared spectra.", "Only a few kinds of bond are examined in naming a mode's motion, so it may also stretch others.", "The lines are at their harmonic, transverse frequencies. Stability away from Γ wasn't calculated. Intensities are areas, averaged over directions and for a mole of the formula as it's written. A relative one has the largest as 100. Brackets give the direction of the field that is absorbed. Only the main shares of the kinetic energy are given.", "The remaining notes are on the crystal's structure and ground state.", "The gap in r²SCAN+rVV10 is typically 20 to 30% too narrow, by our tests."], "caution": "Some of these results are doubtful; see the notes after them.", "values": {"infrared_active_lines": 21, "strongest_line_cm-1": 177, "its_intensity_km_per_mol": 133, "total_intensity_km_per_mol": 666, "highest_polar_longitudinal_frequency_cm-1": 239, "lines": [{"frequency_cm-1": 35, "symmetry": "A″ (∥ b)", "relative_intensity": 0, "raman_active": true, "kinetic_energy": "Cd 63%, Se 34%"}, {"frequency_cm-1": 40, "symmetry": "A′ (⊥ b)", "relative_intensity": 0, "raman_active": true, "kinetic_energy": "Cd 45%, Se 39%, Zn 16%"}, {"frequency_cm-1": 50, "symmetry": "A″ (∥ b)", "relative_intensity": 0, "raman_active": true, "kinetic_energy": "Se 37%, Cd 33%, Zn 30%"}, {"frequency_cm-1": 58, "symmetry": "A″ (∥ b)", "relative_intensity": 0, "raman_active": true, "kinetic_energy": "Zn 53%, Se 43%"}, {"frequency_cm-1": 67, "symmetry": "A′ (⊥ b)", "relative_intensity": 0, "raman_active": true, "kinetic_energy": "Cd 52%, Se 29%, Zn 19%"}, {"frequency_cm-1": 70, "symmetry": "A′ (⊥ b)", "relative_intensity": 0, "raman_active": true, "kinetic_energy": "Zn 36%, Se 32%, Cd 32%"}, {"frequency_cm-1": 135, "symmetry": "A′ (⊥ b)", "relative_intensity": 6, "raman_active": true, "kinetic_energy": "Cd 54%, Se 26%, Zn 20%"}, {"frequency_cm-1": 143, "symmetry": "A′ (⊥ b)", "relative_intensity": 3, "raman_active": true, "kinetic_energy": "Se 35%, Zn 33%, Cd 32%"}, {"frequency_cm-1": 155, "symmetry": "A′ (⊥ b)", "relative_intensity": 1, "raman_active": true, "kinetic_energy": "Zn 46%, Se 38%, Cd 16%"}, {"frequency_cm-1": 177, "symmetry": "A″ (∥ b)", "relative_intensity": 100, "raman_active": true, "kinetic_energy": "Se 63%, Cd 33%"}, {"frequency_cm-1": 180, "symmetry": "A′ (⊥ b)", "relative_intensity": 38, "raman_active": true, "kinetic_energy": "Se 64%, Cd 32%"}, {"frequency_cm-1": 180, "symmetry": "A″ (∥ b)", "relative_intensity": 0, "raman_active": true, "kinetic_energy": "Se 67%, Cd 32%"}, {"frequency_cm-1": 182, "symmetry": "A′ (⊥ b)", "relative_intensity": 98, "raman_active": true, "kinetic_energy": "Se 68%, Cd 21%"}, {"frequency_cm-1": 185, "symmetry": "A′ (⊥ b)", "relative_intensity": 54, "raman_active": true, "kinetic_energy": "Se 70%, Cd 29%"}, {"frequency_cm-1": 196, "symmetry": "A′ (⊥ b)", "relative_intensity": 23, "raman_active": true, "kinetic_energy": "Se 68%, Zn 20%"}, {"frequency_cm-1": 198, "symmetry": "A″ (∥ b)", "relative_intensity": 52, "raman_active": true, "kinetic_energy": "Se 55%, Zn 44%", "motion": "stretches Zn–Se"}, {"frequency_cm-1": 201, "symmetry": "A′ (⊥ b)", "relative_intensity": 57, "raman_active": true, "kinetic_energy": "Se 53%, Zn 44%", "motion": "stretches Zn–Se"}, {"frequency_cm-1": 201, "symmetry": "A″ (∥ b)", "relative_intensity": 15, "raman_active": true, "kinetic_energy": "Se 54%, Zn 45%", "motion": "stretches Zn–Se"}, {"frequency_cm-1": 208, "symmetry": "A′ (⊥ b)", "relative_intensity": 3, "raman_active": true, "kinetic_energy": "Se 60%, Zn 39%", "motion": "stretches Zn–Se"}, {"frequency_cm-1": 214, "symmetry": "A′ (⊥ b)", "relative_intensity": 13, "raman_active": true, "kinetic_energy": "Se 62%, Zn 37%", "motion": "stretches Zn–Se"}, {"frequency_cm-1": 218, "symmetry": "A′ (⊥ b)", "relative_intensity": 36, "raman_active": true, "kinetic_energy": "Se 62%, Zn 37%", "motion": "stretches Zn–Se"}]}, "structure": {"cell": {"a": 13.726, "b": 4.123, "c": 7.23, "beta": 99.62}, "sites": [["Cd", "2a", 0, 0, 0], ["Cd", "2a", 0.2438, 0, 0.7335], ["Zn", "2a", 0.4926, 0, 0.484], ["Zn", "2a", 0.7485, 0, 0.2447], ["Se", "2a", 0.1949, 0, 0.0709], ["Se", "2a", 0.4381, 0, 0.7878], ["Se", "2a", 0.6731, 0, 0.5285], ["Se", "2a", 0.9295, 0, 0.3179]], "relaxed_in": "r²SCAN+rVV10", "starting_structure": "a calculated one from the Alexandria database"}, "ground_state": {"method": "r²SCAN+rVV10", "program": "dft", "energy_above_hull_meV_per_atom": 10, "magnetic_order": "none"}, "notes_on_the_results": {"notes": ["The second strongest line, at 182 cm⁻¹, is 98% as strong as the strongest, so a small error could make them change places.", "The Born charges, as means over directions and each element's atoms, are 2.20 for Cd, 2.10 for Zn and −2.15 for Se.", "The remaining notes are on the crystal's structure and ground state.", "Another structure of this formula, one built by analogy in space group I-42d, lies 5 meV per atom below the crystal."]}, "run_times": {"this_property": ["r²SCAN+rVV10 finite-difference Γ-point phonons with their ground state (8 atoms, 128 k-points): 2.1 min on 16 vCPUs (AMD EPYC).", "r²SCAN DFPT permittivity and Born charges with their ground state (8 atoms, 128 k-points, 363-point k-mesh for the density and further k-points of its own for the field's response): 1.7 min on 16 vCPUs (AMD EPYC).", "Together these used 61 vCPU-minutes."]}}